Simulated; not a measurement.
{"formula": "Ba5Ir2O10", "space_group": "C222_1", "property": "band gap", "method": {"name": "HSE06, without phonons or spin–orbit coupling", "program": "The DFT code (and the DFT code for the ground state's spin–orbit coupling)", "known_error": "In our one test on a magnet of a 4d or 5d metal HSE06's gap was about 2 eV wider than the measured one, and in 44 magnetic insulators of 3d metals it missed by 0.7 eV on average."}, "notes": ["Whether the gap is direct is judged in the zone of the magnetic cell, which is twice as large as the crystal's primitive cell and folds its bands.", "Spin–orbit coupling, which is left out, may change this gap.", "An atomic sphere holds only a third to three quarters of a 4d or 5d ion's spin.", "The remaining notes are on the crystal's structure and ground state.", "The magnetic orders were compared without spin–orbit coupling, which is strong on Ir, and can change which is lowest.", "r²SCAN can choose the wrong magnetic order, or give one to a crystal that really has none."], "caution": "Some of these results are doubtful; see the notes after them.", "values": {"band_gap_eV": 1.33, "gap_type": "direct", "least_direct_gap_eV": 1.33, "band_gap_with_spin_orbit_eV": null, "sizes_of_the_largest_moments_within_atomic_spheres_μB": {"Ir": 0.7, "O": 0.21}}, "structure": {"cell": {"a": 6.002, "b": 10.365, "c": 17.827}, "sites": [["Ba", "4b", 0, 0.1655, 0.25], ["Ba", "8c", 0.0071, 0.4991, 0.3674], ["Ba", "8c", 0.0231, 0.1629, 0.0155], ["Ir", "8c", 0.0072, 0.1673, 0.6782], ["O", "4a", 0.3689, 0, 0], ["O", "4b", 0, 0.6789, 0.25], ["O", "8c", 0.0203, 0.0118, 0.6192], ["O", "8c", 0.2165, 0.2431, 0.8838], ["O", "8c", 0.2345, 0.0959, 0.7508], ["O", "8c", 0.2416, 0.2392, 0.616]], "relaxed_in": "r²SCAN", "starting_structure": "a guess, made by putting other elements into another crystal's structure, and relaxing or resizing it with learned potentials"}, "ground_state": {"method": "r²SCAN", "program": "The DFT code, and the DFT code for spin–orbit coupling, in r²SCAN's locally collinear form", "energy_above_hull_meV_per_atom": 0, "band_gap_eV": 0.29, "band_gap_with_spin_orbit_eV": 0.33, "magnetic_order": "antiferromagnetic"}, "notes_on_the_results": {"notes": ["HSE06 can hold up moments and open a false gap in a compound of a 4d or 5d metal that is really a metal, as many ruthenates and molybdates are.", "HSE06 with spin–orbit coupling isn't set up here for magnets. The change that the coupling makes in r²SCAN would leave a gap of 1.36 eV, but what it does to this partly filled shell there needn't hold in HSE06.", "The remaining notes are on the crystal's structure and ground state.", "The crystal's relaxation began in space group Cmc2_1 with 34 atoms in the primitive cell, and didn't keep that symmetry.", "By the formula's charges, its Ir has four 5d electrons, and in an octahedron spin–orbit coupling usually leaves such an ion with no moment (J = 0). So the real crystal may well have no moments on Ir, and no order of them. In our tests K₂OsBr₆ and Ba₂YIrO₆ kept their moments even with the coupling, though both are really non-magnetic (Warzanowski et al., doi:10.1103/PhysRevB.108.125120, 2023; and Hammerath et al., arXiv:1707.06027, 2017).", "The two runs' gaps are 0.33 eV with the coupling and 0.30 eV without it. The gap with the coupling is given as it stands, so its difference from the ground state's own gap includes the change of PAW data. With the coupling, single spins ended up to 27° from their starting order and axis, so its changes include that.", "With spin–orbit coupling, Ir's spin density can point many ways within each atom, and r²SCAN has no unique form for that. The run with it takes the locally collinear form, which follows the spin's direction at each point. The gap and Ir's spin can depend strongly on that choice, and on the code. The projected form, which is the DFT code's default and takes only the spin along one axis, tends to give narrower gaps, and the multicollinear form wider ones. None is known to be the most accurate."]}, "run_times": {"this_property": ["HSE06 single point with band energies, 2 runs (68 atoms, 6 k-points, spin-polarised): 37 min (bands at 2 k-points) and 63 min (bands at 9 k-points) on 32 vCPUs (AMD EPYC)."]}}